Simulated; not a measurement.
{"formula": "ZrNiSn", "space_group": "F-43m", "property": "the band gap in LAK, TASK, mTASK or HLE17, semilocal stand-ins for a hybrid", "method": {"name": "a meta-GGA made for gaps, starting from the crystal as relaxed in r²SCAN", "program": "VASP 6.6.1", "settings": {"functional": "mTASK"}, "run_in": "mTASK", "in_general": "Each meta-GGA is self-consistent on the ground state's structure and magnetic order, without spin–orbit coupling. In our tests against measured gaps, mean errors for s–p semiconductors and wide-gap insulators were: TASK +0.1 and −0.5 eV, mTASK +0.4 and +0.5, LAK −0.2 and −2.4, HLE17 −0.3 and −1.7, and r²SCAN −0.6 and −2.5. All were low for oxides with empty d shells, and TASK averaged −0.7 in oxides and fluorides. VASP gives the levels, and our own scripts find the band edges. Any check in GPAW calls Libxc through a wrapper of our own for LAK and HLE17, and makes some of its PAW files afresh."}, "values": {"band_gap_in_mTASK_in_eV": 0.74, "excess_of_the_least_direct_gap_over_the_band_gap_in_mTASK_in_eV": 0.7}, "structure": {"cell": {"a": 6.114}, "sites": [["Zr", "4a", 0, 0, 0], ["Ni", "4c", 0.25, 0.25, 0.25], ["Sn", "4b", 0.5, 0.5, 0.5]], "relaxed_in": "r²SCAN", "starting_structure": "a calculated one from the Materials Project"}, "notes_on_the_results": {"notes": ["Band gap in mTASK, by VASP, on the structure that r²SCAN gave: 0.74 eV, indirect, from Γ to X. The least direct gap is 1.44 eV, at X.", "Band gap in r²SCAN itself, by our DFT code in the ground state: 0.61 eV, indirect, from Γ to X."]}, "run_times": {"this_calculation": ["VASP, mTASK ground state and band-edge search (3 atoms, 7×7×7 k-mesh): 60 s on 16 vCPUs (Intel Xeon)."]}}